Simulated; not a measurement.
{"material": "amorphous As₃₁Ge₂₇S₂₇Se₁₅", "family": "infrared chalcogenide glasses", "design": {"base": "Ge", "second": "S", "second_percent": 27, "third": "As", "third_percent": 31, "fourth": "Se", "fourth_percent": 15}, "nominal_atomic_percent": {"As": 31.0, "Ge": 27.0, "S": 27.0, "Se": 15.0}, "method": "One cell of this glass, which learned potentials quenched from the melt and DFT then relaxed. One cell's values scatter about the glass's. The melts were cooled under a load, which was chosen to bring six trial glasses near their measured densities. So fast a quench leaves more disorder than a real glass has, and the composition may really crystallise or unmix. VASP then calculated the cells in r²SCAN+rVV10 at one k-point, without spin. A cell counts as relaxed if no force is over 0.15 eV/Å. A learned potential proposes how the ions follow a strain or a field, and directions in which it slides are pinned. That can leave one cell's modulus a fifth too high. The moduli are Voigt's averages, an upper bound. Neighbours are counted within 0.4 Å of the sum of their covalent radii but not across four-membered rings, and their means are over the atoms. The mean bond length averages each kind of bond's median. The formation energy is from the elements' crystals and molecules, whose runs had their own cutoff and k-meshes, with no correction. The electrons' responses are plain r²SCAN's. The spectrum is of independent electrons on a finer mesh, with the empty bands raised by HSE06's shift. Tauc's line is fitted where α is 100,000 to 400,000 per cm. The index is at 1550 nm, from that spectrum alone. The index leaves out the defects' absorption, below the Tauc gap or under 0.25 eV in r²SCAN. A nearly gapless cell's index can be a fifth from the others'.", "check_against_measurements": {"summary": "Against measurements on chalcogenide films and glasses, this method's mean error, and its root-mean-square error in a change, were: density 3% low and 4% (32 cases, and 1 with no value); Young's modulus 14% low and 20% (32 cases); index 7% high and 11% (18 cases); dielectric constant κ 4% high and 24% (8 cases, and 2 with no value); Tauc gap 22% low and 29% (27 cases). Over amorphous materials of all sorts, they were 1% high and 2% for 50 bond lengths, and 1% high and 13% for 53 coordination numbers. Between like materials the Tauc gap did no better than predicting no change. There were too few cases to judge dielectric constant κ. No formation energy or thermal conductivity was compared.", "properties": {"density": {"bar": "met", "least_change_taken_as_resolved": "10%"}, "Young's modulus": {"bar": "missed, with an error in a change of 20%, against a bar of 13% and 44% for predicting no change", "least_change_taken_as_resolved": "22%"}, "refractive index": {"bar": "missed, with an error in a change of 11%, against a bar of 3.5% and 22% for predicting no change", "least_change_taken_as_resolved": "13%"}, "mean bond length": {"bar": "missed, with an error in a change of 2.7% among films, against a bar of 2% and 22% for predicting no change", "least_change_taken_as_resolved": "4%"}, "mean coordination number": {"bar": "missed, with an error in a change of 13% (15% among films), against a bar of 10% and 69% for predicting no change", "least_change_taken_as_resolved": "17%"}}, "failed": {"Tauc gap, between like materials": "an error in a change of 29%, against a bar of 9% and 24% for predicting no change"}}, "atoms_in_the_cell": {"As": 32, "Ge": 28, "S": 28, "Se": 15}, "density_g_per_cm3": 3.904, "youngs_modulus_gpa": 22.513, "mean_coordination": 2.854, "mean_bond_length_angstrom": 2.38, "formation_energy_ev_per_atom": -0.102, "static_dielectric_constant": 10.325, "refractive_index": 2.826, "tauc_gap_ev": 1.448, "bulk_modulus_gpa": 19.363, "shear_modulus_gpa": 8.618, "electronic_dielectric_constant": 7.473, "hse06_gap_between_levels_at_gamma_ev": 1.507, "failures": [], "structure_from_the_learned_potential": {"cubic_cell_side_angstrom": 13.892, "positions_angstrom": {"As": [[6.073, 6.585, 0.746], [11.082, 7.088, 8.852], [1.433, 0.763, 8.431], [12.281, 0.681, 13.157], [11.724, 2.467, 10.398], [8.818, 10.959, 4.364], [11.125, 2.844, 12.762], [10.105, 0.809, 3.987], [10.773, 10.634, 8.209], [11.72, 13.885, 10.865], [3.213, 12.986, 7.814], [7.96, 2.873, 0.873], [7.924, 8.589, 9.624], [6.8, 8.483, 13.175], [13.361, 3.873, 12.993], [11.89, 9.556, 2.766], [10.676, 1.971, 6.13], [6.975, 10.857, 10.134], [13.535, 11.653, 9.517], [0.406, 7.599, 10.413], [10.23, 8.207, 3.874], [13.343, 10.241, 4.649], [8.808, 9.403, 7.258], [1.502, 7.545, 12.677], [10.341, 11.434, 2.46], [13.003, 2.834, 5.731], [12.271, 6.333, 10.895], [1.288, 13.219, 10.482], [11.858, 13.194, 3.141], [0.546, 1.714, 12.434], [3.515, 12.134, 10.135], [8.781, 13.214, 5.422]], "Ge": [[5.42, 5.373, 4.135], [6.088, 2.442, 2.441], [10.756, 12.514, 6.645], [3.747, 8.217, 7.022], [1.454, 11.845, 2.897], [9.489, 7.676, 1.695], [4.89, 0.315, 1.953], [4.862, 1.639, 5.987], [3.668, 9.108, 3.608], [5.821, 7.59, 8.874], [9.456, 13.423, 11.63], [1.375, 5.763, 3.593], [13.488, 3.727, 1.485], [12.654, 9.635, 6.981], [3.083, 2.344, 9.362], [11.05, 4.823, 7.897], [3.516, 4.93, 5.832], [5.446, 1.679, 10.035], [12.097, 4.811, 4.551], [3.975, 5.175, 11.008], [6.559, 11.234, 3.265], [13.724, 9.847, 11.215], [6.833, 4.594, 13.398], [8.518, 7.386, 11.801], [10.943, 7.816, 12.344], [7.266, 0.786, 13.401], [3.61, 13.11, 3.673], [1.497, 0.829, 0.618]], "S": [[3.419, 6.855, 3.386], [13.158, 4.012, 7.634], [12.659, 12.362, 5.167], [1.12, 5.364, 1.462], [4.056, 8.938, 9.119], [0.684, 10.476, 7.888], [2.439, 9.93, 2.007], [8.427, 5.165, 11.864], [9.296, 13.522, 13.816], [3.009, 0.954, 5.001], [4.145, 3.303, 7.338], [11.109, 6.75, 0.39], [5.86, 7.574, 6.618], [11.559, 0.444, 7.587], [1.81, 3.946, 4.742], [9.0, 11.279, 10.981], [1.096, 12.554, 0.709], [5.388, 12.321, 4.831], [5.858, 9.075, 3.209], [4.545, 4.033, 2.418], [12.78, 7.459, 7.437], [3.683, 1.113, 0.277], [5.657, 5.491, 9.554], [4.839, 13.619, 11.157], [13.405, 6.693, 4.362], [7.851, 6.198, 2.077], [2.122, 4.268, 10.122], [3.688, 7.079, 12.111]], "Se": [[2.257, 6.433, 7.176], [8.09, 1.323, 11.04], [2.928, 9.947, 5.671], [0.434, 1.775, 2.529], [6.76, 2.497, 4.835], [8.475, 9.557, 0.589], [4.885, 3.512, 12.417], [5.413, 0.147, 7.785], [11.788, 10.03, 12.583], [9.798, 3.27, 9.2], [10.104, 5.315, 5.74], [11.331, 4.116, 2.437], [1.817, 9.934, 12.539], [6.244, 12.385, 1.167], [7.251, 11.155, 7.708]]}}, "structure_relaxed_by_dft": {"cubic_cell_side_angstrom": 14.045, "positions_angstrom": {"As": [[6.29, 6.658, 0.863], [11.309, 7.146, 9.031], [1.371, 0.764, 8.487], [12.201, 0.543, 13.214], [11.622, 2.418, 10.589], [8.839, 11.177, 4.462], [10.997, 2.718, 12.977], [10.342, 0.731, 4.033], [10.804, 10.664, 8.048], [11.545, 13.984, 10.886], [2.944, 13.106, 7.594], [8.057, 2.998, 1.136], [8.153, 8.382, 9.644], [7.0, 8.566, 13.485], [13.195, 3.858, 13.196], [12.16, 9.605, 2.961], [10.857, 2.021, 6.137], [7.143, 10.651, 10.021], [13.671, 11.722, 9.781], [0.468, 7.674, 10.6], [10.526, 8.201, 4.057], [13.643, 10.308, 4.824], [9.038, 9.705, 6.529], [1.626, 7.442, 12.838], [10.591, 11.448, 2.723], [13.176, 2.965, 5.823], [12.47, 6.441, 11.124], [1.32, 13.377, 10.572], [12.118, 13.245, 3.276], [0.248, 1.724, 12.556], [3.365, 12.133, 9.88], [8.975, 13.382, 5.544]], "Ge": [[5.313, 5.795, 4.105], [5.98, 2.672, 2.486], [10.986, 12.694, 6.726], [3.855, 8.223, 7.214], [1.607, 11.99, 2.77], [9.695, 7.741, 1.86], [4.556, 0.834, 1.704], [4.749, 1.683, 5.898], [3.936, 9.307, 3.809], [5.955, 7.488, 9.095], [9.354, 13.403, 11.805], [1.353, 5.869, 3.609], [13.414, 3.802, 1.558], [12.862, 9.688, 7.112], [3.175, 2.27, 9.374], [11.195, 4.866, 8.092], [3.531, 5.026, 5.839], [5.534, 1.353, 9.711], [12.278, 4.997, 4.726], [4.205, 5.039, 11.241], [6.567, 11.258, 2.9], [14.01, 9.928, 11.49], [7.077, 4.703, 13.565], [8.642, 7.559, 11.969], [11.076, 7.938, 12.562], [7.681, 0.893, 13.917], [3.607, 13.437, 3.441], [1.226, 0.935, 0.602]], "S": [[3.333, 7.086, 3.316], [13.268, 3.978, 7.838], [12.928, 12.442, 5.319], [0.957, 5.396, 1.488], [4.15, 8.813, 9.357], [0.677, 10.63, 8.099], [3.272, 10.452, 2.058], [8.676, 5.298, 12.075], [9.36, 13.416, 0.026], [2.912, 1.058, 4.877], [4.152, 3.341, 7.327], [11.307, 6.898, 0.487], [5.937, 7.497, 6.822], [11.718, 0.525, 7.676], [1.828, 4.027, 4.706], [9.064, 11.271, 11.08], [1.393, 12.777, 0.538], [5.38, 12.548, 4.487], [6.098, 9.021, 3.669], [4.571, 4.362, 2.415], [13.023, 7.51, 7.631], [3.129, 2.029, 0.457], [5.806, 5.349, 9.709], [4.918, 13.458, 10.835], [13.607, 6.86, 4.484], [8.05, 6.242, 2.231], [2.324, 4.094, 10.451], [3.859, 6.972, 12.286]], "Se": [[2.276, 6.485, 7.239], [7.897, 1.217, 11.538], [3.078, 10.026, 5.883], [14.042, 1.724, 2.519], [6.715, 2.428, 4.795], [8.676, 9.622, 0.77], [5.325, 3.411, 12.555], [5.231, 0.006, 7.554], [11.954, 10.158, 12.684], [9.804, 3.344, 9.307], [10.285, 5.434, 5.952], [11.367, 4.353, 2.65], [1.906, 9.835, 12.909], [5.877, 13.487, 0.347], [7.392, 11.229, 7.682]]}}, "run_times": ["melt and quench on a learned NEP in LAMMPS, and an anneal on PET-MAD-S 1.6, 6 runs (97 to 103 atoms): 891 to 1,343 s each on 4 vCPUs (AMD EPYC, Intel Xeon).", "r²SCAN+rVV10 relaxation in VASP, 6 runs (97 to 103 atoms): 368 to 1,246 s each on 16 vCPUs (AMD EPYC).", "r²SCAN response to a field in VASP, 4 runs (97 to 103 atoms): 2,167 to 4,250 s each on 16 vCPUs (AMD EPYC).", "r²SCAN+rVV10 force constants in VASP, 4 runs (97 to 103 atoms): 461 to 992 s each on 16 vCPUs (AMD EPYC, Intel Xeon).", "r²SCAN+rVV10 elastic constants in VASP, 6 runs (97 to 103 atoms): 693 to 1,404 s each on 16 vCPUs (AMD EPYC, Intel Xeon).", "HSE06 levels in VASP, 4 runs (97 to 103 atoms): 177 to 228 s each on 16 vCPUs (AMD EPYC).", "r²SCAN optical spectrum in VASP, 4 runs (97 to 103 atoms): 449 to 962 s each on 16 vCPUs (AMD EPYC)."]}